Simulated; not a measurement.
{"formula": "CaS3O10", "space_group": "P2_1/c", "property": "surface energy and band edges", "of": {"face": "(0 1 0)", "termination": "O (out of SO), with O at 0.30 Å, O at 1.27 Å, S (out of SO) at 1.38 Å and SO at 1.67 Å beneath it as cut"}, "method": {"name": "r²SCAN on a slab, with HSE06 for the band edges that are marked so", "program": "dft", "known_error": "In our tests on ten faces, ionisation energies were on average 0.4 eV off in HSE06 and 0.8 in r²SCAN, and up to 1.1 and 1.7 too low (MgO), and seven faces' affinities 0.3 and 0.4 eV off on average, and up to 0.9 and 1.2; the surface energy is untested."}, "notes": ["The band edges are the crystal's own, and leave out the face's states in the gap.", "The cut isn't flat, but goes round some atoms.", "The cut breaks 7.1 Ca–O (2.39 to 2.70 Å) bonds per nm², for the two new faces together.", "The slab is bare and stoichiometric. A learned potential (PET-OMat) chose its cut and starting positions, from which r²SCAN relaxed it, with its middle held. A reconstruction may have been missed.", "The remaining notes are on the crystal's structure and ground state.", "The gap in r²SCAN is typically 20 to 30% too narrow, by our tests."], "values": {"surface_energy_J_per_m2": 0.25, "ionisation_energy_eV": 9.09, "electron_affinity_eV": 3.11, "ionisation_energy_hse06_eV": 10.0, "electron_affinity_hse06_eV": 2.72, "gap_at_face_eV": 5.58, "filled_surface_states_above_valence_top_eV": 0.39, "tensile_surface_stress_averaged_over_directions_N_per_m": 0.4, "outer_atoms_move_out_from_slab_middle_A": {"O": 0.05}}, "structure": {"cell": {"a": 8.425, "b": 9.075, "c": 12.935, "beta": 128.83}, "sites": [["Ca", "4e", 0.2259, 0.2253, 0.0228], ["S", "4e", 0.0556, 0.0763, 0.2128], ["S", "4e", 0.2961, 0.612, 0.1388], ["S", "4e", 0.3533, 0.6645, 0.502], ["O", "4e", 0.0078, 0.5759, 0.6728], ["O", "4e", 0.0918, 0.6552, 0.0795], ["O", "4e", 0.1182, 0.1609, 0.1497], ["O", "4e", 0.1646, 0.1045, 0.3511], ["O", "4e", 0.1784, 0.6497, 0.3488], ["O", "4e", 0.3196, 0.5644, 0.5716], ["O", "4e", 0.328, 0.0423, 0.6338], ["O", "4e", 0.3299, 0.6721, 0.0273], ["O", "4e", 0.4526, 0.6863, 0.26], ["O", "4e", 0.4608, 0.1578, 0.9793]], "relaxed_in": "r²SCAN", "starting_structure": "a calculated one from the Materials Project", "slab": {"atoms": 168, "thickness_A": 27.2, "surface_cell": {"a": 8.43, "b": 10.08, "gamma": 91.8}}}, "ground_state": {"method": "r²SCAN", "program": "dft", "energy_above_hull_meV_per_atom": 0, "magnetic_order": "none"}, "run_times": {"this_property": ["The learned potential PET-OMat, first guess at the structure, which DFT may not use (56 atoms): 17 s on 4 vCPUs (AMD EPYC).", "The learned potential PET-OMat, screening and relaxations of candidate slabs, 4 runs: from 3.5 min (at most 128 atoms, 1 face) to 15 min (at most 128 atoms, 9 faces) on 16 vCPUs, summing to 31 min.", "r²SCAN relaxation in a fixed cell, 6 runs (4 k-points, cell with vacuum): from 2.2 min (112 atoms, 13 steps) to 4.7 min (168 atoms, 9 steps) on 16 vCPUs, summing to 18 min.", "r²SCAN single point, 3 runs: from 27 s (56 atoms, 18 k-points) to 3.3 min (112 atoms, 9 k-points, cell with vacuum) on 4 vCPUs (Intel Xeon 6975P-C), summing to 4.2 min.", "r²SCAN single point, 9 runs: from 11 s (56 atoms, 3×3×3 k-mesh) to 2.0 min (168 atoms, 9 k-points, cell with vacuum) on 16 vCPUs, summing to 6.7 min.", "r²SCAN single point with band energies, 4 runs: from 10 s (56 atoms, 12 k-points, bands at 1 k-point) to 6.0 min (168 atoms, 9 k-points, bands at 14 k-points, cell with vacuum) on 16 vCPUs, summing to 9.7 min.", "r²SCAN single point with band energies (56 atoms, 8 k-points, bands at 1 k-point): 31 s on 4 vCPUs (Intel Xeon).", "HSE06 single point with band energies (56 atoms, 8 k-points, bands at 1 k-point): 40 s on 32 vCPUs (Intel Xeon).", "HSE06 single point, 3 runs (112 atoms, 4 k-points, cell with vacuum): 1.8 to 7.2 min each on 16 vCPUs, summing to 13 min.", "Together these used 22 vCPU-hours.", "These runs were for 3 cuts of its faces together."]}}